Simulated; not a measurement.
{"formula": "Hf", "space_group": "P6_3/mmc", "property": "relaxed structure and ground state", "method": {"name": "BEEF-vdW", "program": "VASP 6.6.1", "in_general": "The crystal is relaxed with density functional theory in VASP, a plane-wave PAW code, using BEEF-vdW, a nonlocal van der Waals functional that was trained on molecules, solids and surfaces, with spin. DFT starts from a learned potential's guess (PET-MAD or PET-OMat) where that lies near the starting structure, and from the starting structure too where the guess goes far. A few collinear magnetic orders are tried wherever a moment survives, and the relaxation keeps the starting symmetry unless such an order lowers it. All this is at 0 K, for perfectly ordered crystals, without zero-point energy, spin–orbit coupling or a Hubbard U. VASP gives the energies, forces and stresses, and our own optimiser moves the atoms and the cell, with the stress corrected for the finite cutoff."}, "values": {"volume_Å3_per_atom": 22.5, "density_g_per_cm3": 13.18, "formation_energy_eV_per_atom": 0.0, "band_gap_eV": 0.0, "magnetic_order": "none"}, "structure": {"cell": {"a": 3.202, "c": 5.067}, "sites": [["Hf", "2c", "1/3", "2/3", 0.25]], "relaxed_in": "BEEF-vdW", "starting_structure": "a measured one from the Crystallography Open Database", "before_relaxation": {"space_group": "P6_3/mmc", "cell": {"a": 3.196, "c": 5.051}, "sites": [["Hf", "2c", "1/3", "2/3", 0.25]]}}, "measured": ["Measured at an unlisted temperature: a = 3.196 Å and c = 5.051 Å (Russell, Journal of Applied Physics 24, 232, 1953; COD 1539076). The relaxed volume is 0.7% larger."], "notes_on_the_results": {"notes": ["Relaxed Hf: space group P6_3/mmc, 2 atoms in the primitive cell, 22.50 Å³ per atom, 13.18 g/cm³", "Neighbours: Hf has 12 Hf (6 at 3.14 and 6 at 3.20 Å) [anticuboctahedron].", "Formation energy: 0.000 eV per atom, from hcp Hf (space group P6_3/mmc).", "Magnetism: no moments. No lower state came from starting with parallel or opposed spins.", "Band gap (BEEF-vdW): none, so it is a metal. The density of states at the Fermi level, averaged over about 0.1 eV, is 0.72 per eV per atom."]}, "run_times": {"this_calculation": ["VASP, BEEF-vdW single point, 6 runs (light settings): from 17 s (2 atoms, 144 k-points, spin-polarised) to 76 s (4 atoms, 576 k-points, spin-polarised) on 16 vCPUs, summing to 4.3 min.", "The learned potential PET-OMat, finite-difference Hessian to precondition DFT's relaxation, 2 runs (2 atoms): 8 to 10 s each on 4 vCPUs (AMD EPYC).", "VASP, BEEF-vdW relaxation, 2 runs (2 atoms): 58 s (1,152 k-points, 4 steps) and 89 s (3,179 k-points, 3 steps) on 16 vCPUs.", "VASP, BEEF-vdW single point with band energies (2 atoms, 1,152 k-points, bands at 198 k-points): 28 s on 16 vCPUs (Intel Xeon).", "Together these used 2.0 vCPU-hours."]}}